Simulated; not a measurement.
{"series": "dissociative adsorption, as the crystal changes (reaction: GeH₄(g) → GeH₃* + H*; face: (10-10); cover of the other sites: none; site: two bonded surface atoms)", "what_changes": "the crystal", "about": "These values are gathered from the members' own records, and the series may have further members that aren't given here. A pair of members is compared in the methods that have both. The methods disagree on it if two put it in opposite orders, each by more than any stated margin, and it's otherwise too close to tell if one is within that margin. Signs are counted likewise. A percentage is null where the mean size is within the margin. Agreement between methods doesn't show that they're right.", "quantities": [{"quantity": "the barrier from the lowest earlier minimum on the surface to the saddle, in eV"}, {"quantity": "the largest rise on the whole way from the reactants to the products, any desorption included, in eV"}, {"quantity": "the saddle's energy from the gas, in eV", "methods_and_checks": ["Plane-wave PAW DFT on slabs in the DFT code, with no zero-point terms. A learned potential proposed the structures, r²SCAN+rVV10 converged them, and any other method is a single point on those. This sort of step missed our check against measurements. Against 3 measured activation energies of hydrides' and HCl's sticking on Si(001) and Ge(001), with zero-point terms added and the lowest of our mechanisms for each, r²SCAN+rVV10 was off by 0.33 eV on average (98% of their mean size), and too low in each. On the same structures the error was 0.26 eV (77%) in HSE06-D3(BJ), 0.21 eV (62%) in rev-vdW-DF2, 0.19 eV (57%) in RPBE. An apparent activation energy of sticking is only a rough measure of the saddle's energy from the gas. RPBE has no dispersion term, so can put a state that dispersion binds, as it does a large adsorbed molecule, far too high. The methods' agreement is therefore also counted without it."], "members": [{"member": "AlN, at two bonded surface atoms (bare Al and bare N)", "note": "Its reaction energy is for the product in which GeH₃ goes to the Al atom and H to the N atom, and its other values are for a path on which GeH₃ goes to the N atom and H to the Al atom.", "r²SCAN+rVV10": -0.26, "HSE06-D3(BJ)": -0.44, "rev-vdW-DF2": -0.17, "RPBE": 0.31, "ωB97M-V": -0.21}, {"member": "GaN, at two bonded surface atoms (bare Ga and bare N)", "note": "Its reaction energy is for the product in which GeH₃ goes to the Ga atom and H to the N atom, and its other values are for a path on which GeH₃ goes to the N atom and H to the Ga atom.", "r²SCAN+rVV10": -0.05, "HSE06-D3(BJ)": -0.19, "rev-vdW-DF2": 0.06, "RPBE": 0.57, "ωB97M-V": -0.01}, {"member": "InN, at two bonded surface atoms (bare In and bare N)", "note": "Its own record lists a doubt. Its barrier is out of a deeper well, in which a bond has already changed.", "r²SCAN+rVV10": -0.29, "HSE06-D3(BJ)": -0.37, "rev-vdW-DF2": -0.2, "RPBE": 0.33}], "agreement": {"margin": 0.03, "all methods but RPBE": {"on_each_member's_sign": {"agree": 2, "disagree": 1}, "on_each_pair's_order": {"agree": 2, "disagree": 0, "too_close_to_tell": 1}}, "all methods": {"on_each_member's_sign": {"agree": 0, "disagree": 3}, "on_each_pair's_order": {"agree": 2, "disagree": 0, "too_close_to_tell": 1}}, "HSE06-D3(BJ) against r²SCAN+rVV10": {"on_each_member's_sign": {"agree": 3, "disagree": 0}, "on_each_pair's_order": {"agree": 2, "disagree": 0, "too_close_to_tell": 1}, "mean_difference": -0.133, "mean_absolute_difference_as_percent_of_the_mean_size": 66.7, "mean_absolute_difference_in_changes_between_members_as_percent_of_their_mean_size": 41.7}, "rev-vdW-DF2 against r²SCAN+rVV10": {"on_each_member's_sign": {"agree": 2, "disagree": 1}, "on_each_pair's_order": {"agree": 2, "disagree": 0, "too_close_to_tell": 1}, "mean_difference": 0.0967, "mean_absolute_difference_as_percent_of_the_mean_size": 48.3, "mean_absolute_difference_in_changes_between_members_as_percent_of_their_mean_size": 8.3}, "ωB97M-V against r²SCAN+rVV10": {"on_each_member's_sign": {"agree": 1, "disagree": 0, "too_close_to_tell": 1}, "on_each_pair's_order": {"agree": 1, "disagree": 0}, "mean_difference": 0.045, "mean_absolute_difference_as_percent_of_the_mean_size": 29.0, "mean_absolute_difference_in_changes_between_members_as_percent_of_their_mean_size": 4.8}, "RPBE against r²SCAN+rVV10": {"on_each_member's_sign": {"agree": 0, "disagree": 3}, "on_each_pair's_order": {"agree": 2, "disagree": 0, "too_close_to_tell": 1}, "mean_difference": 0.603, "mean_absolute_difference_as_percent_of_the_mean_size": 301.7, "mean_absolute_difference_in_changes_between_members_as_percent_of_their_mean_size": 20.8}}}, {"quantity": "the adsorption energy, in eV", "methods_and_checks": ["Plane-wave PAW DFT on slabs in the DFT code, with no zero-point terms. A learned potential proposed the structures, r²SCAN+rVV10 converged them, and any other method is a single point on those. This sort of step missed our check against measurements. Against 3 measured activation energies of hydrides' and HCl's sticking on Si(001) and Ge(001), with zero-point terms added and the lowest of our mechanisms for each, r²SCAN+rVV10 was off by 0.33 eV on average (98% of their mean size), and too low in each. On the same structures the error was 0.26 eV (77%) in HSE06-D3(BJ), 0.21 eV (62%) in rev-vdW-DF2, 0.19 eV (57%) in RPBE. An apparent activation energy of sticking is only a rough measure of the saddle's energy from the gas. RPBE has no dispersion term, so can put a state that dispersion binds, as it does a large adsorbed molecule, far too high. The methods' agreement is therefore also counted without it."], "members": [{"member": "AlN, at two bonded surface atoms (bare Al and bare N)", "note": "Its reaction energy is for the product in which GeH₃ goes to the Al atom and H to the N atom, and its other values are for a path on which GeH₃ goes to the N atom and H to the Al atom.", "r²SCAN+rVV10": -0.56, "HSE06-D3(BJ)": -0.68, "rev-vdW-DF2": -0.49, "RPBE": -0.04, "ωB97M-V": -0.57}, {"member": "GaN, at two bonded surface atoms (bare Ga and bare N)", "note": "Its reaction energy is for the product in which GeH₃ goes to the Ga atom and H to the N atom, and its other values are for a path on which GeH₃ goes to the N atom and H to the Ga atom.", "r²SCAN+rVV10": -0.47, "HSE06-D3(BJ)": -0.54, "rev-vdW-DF2": -0.39, "RPBE": 0.08, "ωB97M-V": -0.46}, {"member": "InN, at two bonded surface atoms (bare In and bare N)", "note": "Its own record lists a doubt. Its barrier is out of a deeper well, in which a bond has already changed.", "r²SCAN+rVV10": -0.44, "HSE06-D3(BJ)": -0.51, "rev-vdW-DF2": -0.34, "RPBE": 0.11}], "agreement": {"margin": 0.03, "all methods but RPBE": {"on_each_member's_sign": {"agree": 3, "disagree": 0}, "on_each_pair's_order": {"agree": 2, "disagree": 0, "too_close_to_tell": 1}}, "all methods": {"on_each_member's_sign": {"agree": 1, "disagree": 2}, "on_each_pair's_order": {"agree": 2, "disagree": 0, "too_close_to_tell": 1}}, "HSE06-D3(BJ) against r²SCAN+rVV10": {"on_each_member's_sign": {"agree": 3, "disagree": 0}, "on_each_pair's_order": {"agree": 2, "disagree": 0, "too_close_to_tell": 1}, "mean_difference": -0.0867, "mean_absolute_difference_as_percent_of_the_mean_size": 17.7, "mean_absolute_difference_in_changes_between_members_as_percent_of_their_mean_size": 41.7}, "rev-vdW-DF2 against r²SCAN+rVV10": {"on_each_member's_sign": {"agree": 3, "disagree": 0}, "on_each_pair's_order": {"agree": 2, "disagree": 0, "too_close_to_tell": 1}, "mean_difference": 0.0833, "mean_absolute_difference_as_percent_of_the_mean_size": 17.0, "mean_absolute_difference_in_changes_between_members_as_percent_of_their_mean_size": 25.0}, "ωB97M-V against r²SCAN+rVV10": {"on_each_member's_sign": {"agree": 2, "disagree": 0}, "on_each_pair's_order": {"agree": 1, "disagree": 0}, "mean_difference": 0.0, "mean_absolute_difference_as_percent_of_the_mean_size": 1.9, "mean_absolute_difference_in_changes_between_members_as_percent_of_their_mean_size": 22.2}, "RPBE against r²SCAN+rVV10": {"on_each_member's_sign": {"agree": 1, "disagree": 2}, "on_each_pair's_order": {"agree": 2, "disagree": 0, "too_close_to_tell": 1}, "mean_difference": 0.54, "mean_absolute_difference_as_percent_of_the_mean_size": 110.2, "mean_absolute_difference_in_changes_between_members_as_percent_of_their_mean_size": 25.0}}}, {"quantity": "the reaction energy, in eV", "methods_and_checks": ["Plane-wave PAW DFT on slabs in the DFT code, with no zero-point terms. A learned potential proposed the structures, r²SCAN+rVV10 converged them, and any other method is a single point on those. This sort of step missed our check against measurements. Against 3 measured activation energies of hydrides' and HCl's sticking on Si(001) and Ge(001), with zero-point terms added and the lowest of our mechanisms for each, r²SCAN+rVV10 was off by 0.33 eV on average (98% of their mean size), and too low in each. On the same structures the error was 0.26 eV (77%) in HSE06-D3(BJ), 0.21 eV (62%) in rev-vdW-DF2, 0.19 eV (57%) in RPBE. An apparent activation energy of sticking is only a rough measure of the saddle's energy from the gas. RPBE has no dispersion term, so can put a state that dispersion binds, as it does a large adsorbed molecule, far too high. The methods' agreement is therefore also counted without it."], "members": [{"member": "AlN, at two bonded surface atoms (bare Al and bare N)", "note": "Its reaction energy is for the product in which GeH₃ goes to the Al atom and H to the N atom, and its other values are for a path on which GeH₃ goes to the N atom and H to the Al atom.", "r²SCAN+rVV10": -2.3, "HSE06-D3(BJ)": -2.53, "rev-vdW-DF2": -2.16, "RPBE": -1.7, "ωB97M-V": -2.29}, {"member": "GaN, at two bonded surface atoms (bare Ga and bare N)", "note": "Its reaction energy is for the product in which GeH₃ goes to the Ga atom and H to the N atom, and its other values are for a path on which GeH₃ goes to the N atom and H to the Ga atom.", "r²SCAN+rVV10": -2.35, "HSE06-D3(BJ)": -2.53, "rev-vdW-DF2": -2.18, "RPBE": -1.74, "ωB97M-V": -2.41}, {"member": "InN, at two bonded surface atoms (bare In and bare N)", "note": "Its own record lists a doubt. Its barrier is out of a deeper well, in which a bond has already changed.", "r²SCAN+rVV10": -2.57, "HSE06-D3(BJ)": -2.79, "rev-vdW-DF2": -2.37, "RPBE": -2.0}], "agreement": {"margin": 0.03, "all methods but RPBE": {"on_each_member's_sign": {"agree": 3, "disagree": 0}, "on_each_pair's_order": {"agree": 2, "disagree": 0, "too_close_to_tell": 1}}, "all methods": {"on_each_member's_sign": {"agree": 3, "disagree": 0}, "on_each_pair's_order": {"agree": 2, "disagree": 0, "too_close_to_tell": 1}}, "HSE06-D3(BJ) against r²SCAN+rVV10": {"on_each_member's_sign": {"agree": 3, "disagree": 0}, "on_each_pair's_order": {"agree": 2, "disagree": 0, "too_close_to_tell": 1}, "mean_difference": -0.21, "mean_absolute_difference_as_percent_of_the_mean_size": 8.7, "mean_absolute_difference_in_changes_between_members_as_percent_of_their_mean_size": 18.5}, "rev-vdW-DF2 against r²SCAN+rVV10": {"on_each_member's_sign": {"agree": 3, "disagree": 0}, "on_each_pair's_order": {"agree": 2, "disagree": 0, "too_close_to_tell": 1}, "mean_difference": 0.17, "mean_absolute_difference_as_percent_of_the_mean_size": 7.1, "mean_absolute_difference_in_changes_between_members_as_percent_of_their_mean_size": 22.2}, "ωB97M-V against r²SCAN+rVV10": {"on_each_member's_sign": {"agree": 2, "disagree": 0}, "on_each_pair's_order": {"agree": 1, "disagree": 0}, "mean_difference": -0.025, "mean_absolute_difference_as_percent_of_the_mean_size": 1.5, "mean_absolute_difference_in_changes_between_members_as_percent_of_their_mean_size": 140.0}, "RPBE against r²SCAN+rVV10": {"on_each_member's_sign": {"agree": 3, "disagree": 0}, "on_each_pair's_order": {"agree": 3, "disagree": 0}, "mean_difference": 0.593, "mean_absolute_difference_as_percent_of_the_mean_size": 24.7, "mean_absolute_difference_in_changes_between_members_as_percent_of_their_mean_size": 14.8}}}]}